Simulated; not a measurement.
{"formula": "MnRh14Ir", "space_group": "P4/mmm", "property": "relaxed structure and formation energy", "method": {"name": "r²SCAN", "program": "dft", "known_error": "On magnetic metals in our tests, it missed measured formation enthalpies by 0.08 eV per atom and volumes by 2% on average. Its competing phases and elements may have used any of our builds. Put on one zero, their energies agreed within 0.13 meV per atom in nine of ten, but about one magnetic run in fifty ended in another state."}, "notes": ["A learned potential took the relaxation's first steps, and DFT finished it. No distortion of lower symmetry was looked for, except any that an order of spins or orbitals brings, so the crystal may be unstable against one.", "The values with spin–orbit coupling rest on a further run, with no atom moved and the spins started along c. All the others leave it out.", "The hull is built from a list of measured and predicted phases of these elements, in the same method. Most of those were relaxed by a learned potential and then loosely by DFT, which in a few left the potential's cell as it was.", "In our tests the cohesive energies of 22 transition metals missed by 0.4 eV per atom on average, and a compound carries its elements' errors in proportion.", "The states at the Fermi level are averaged over about 0.1 eV.", "A label such as Rh1 counts that element's sites, in the structure's order.", "The formation energy is relative to antiferromagnetic δ-Mn (lower in r²SCAN than its usual form), fcc Rh and fcc Ir.", "Our list of phases has no other structure of this formula, so none was compared.", "r²SCAN can give a metal moments that are too large, or that the real one lacks, and can choose the wrong order."], "values": {"formation_energy_eV_per_atom": -0.064, "energy_above_hull_meV_per_atom": 6, "cohesive_energy_eV_per_atom": 5.47, "band_gap_eV": 0.0, "states_at_fermi_level_per_eV_per_atom": 1.08, "unenhanced_sommerfeld_coefficient_mJ_per_K2_per_mol_of_atoms": 2.53, "density_g_per_cm3": 12.74, "volume_Å3_per_atom": 13.75, "magnetic_order": "antiferromagnetic", "kind_of_order_is_decided_in_this_method": true, "net_moment_μB_per_formula_unit": 0.0, "formation_energy_with_spin_orbit_eV_per_atom": -0.066, "band_gap_with_spin_orbit_eV": 0.0, "states_at_fermi_level_with_spin_orbit_per_eV_per_atom": 1.08, "dimensions_of_bonding": 3, "is_polar": false, "nearest_neighbours_Å": {"Rh–Rh": 2.68, "Mn–Rh": 2.69, "Rh–Ir": 2.69}, "neighbours": {"Mn": "12 Rh at 2.69 Å [cuboctahedron]", "Rh1, Rh2 and Rh3": "12 Rh at 2.69 Å [cuboctahedron]", "Rh4": "2 Mn at 2.69 Å, 2 Ir at 2.69 Å and 8 Rh at 2.69 Å [cuboctahedron]", "Rh5": "10 Rh (2 at 2.68 and 8 at 2.69 Å), 1 Ir at 2.69 Å and 1 Mn at 2.69 Å [cuboctahedron]", "Ir": "12 Rh at 2.69 Å [cuboctahedron]"}, "shortest_distances_of_other_pairs_Å": {"Mn–Ir": 3.8}, "lowest_mixture_of_other_formulas": [{"formula": "MnRh7", "space_group": "Fm-3m", "share_of_atoms": 0.5, "formation_energy_eV_per_atom": -0.129, "structure_is_by_analogy": true}, {"formula": "Rh4Ir", "space_group": "I4/m", "share_of_atoms": 0.312, "formation_energy_eV_per_atom": -0.018, "structure_is_from": "Alexandria"}, {"formula": "Rh", "share_of_atoms": 0.188}], "energy_above_that_mixture_meV_per_atom": 6}, "structure": {"cell": {"a": 5.377, "c": 7.608}, "sites": [["Mn", "1a", 0, 0, 0], ["Rh", "1b", 0, 0, 0.5], ["Rh", "1d", 0.5, 0.5, 0.5], ["Rh", "2e", 0, 0.5, 0.5], ["Rh", "2f", 0, 0.5, 0], ["Rh", "8r", 0.2505, 0.2505, 0.2502], ["Ir", "1c", 0.5, 0.5, 0]], "relaxed_in": "r²SCAN", "before_relaxation": {"source": "a calculated one from the Alexandria database", "space_group": "P4/mmm", "cell": {"a": 5.428, "c": 7.684}, "sites": [["Mn", "1a", 0, 0, 0], ["Rh", "1b", 0, 0, 0.5], ["Rh", "1d", 0.5, 0.5, 0.5], ["Rh", "2e", 0, 0.5, 0.5], ["Rh", "2f", 0, 0.5, 0], ["Rh", "8r", 0.2497, 0.2497, 0.2486], ["Ir", "1c", 0.5, 0.5, 0]]}}, "run_times": {"relaxation_and_ground_state": ["The learned potential PET-OMat, first guess at the structure, which DFT may not use (16 atoms): 7 s on 4 vCPUs (AMD EPYC).", "r²SCAN single point, 2 runs (16 atoms, spin-polarised): 37 s (36 k-points) and 48 s (150 k-points, light settings) on 4 vCPUs (AMD EPYC).", "r²SCAN relaxation, 2 runs (spin-polarised, 4 steps): 15 s (16 atoms, 245 k-points) and 27 s (32 atoms, 5×5×5 k-mesh) on 16 vCPUs (AMD EPYC).", "r²SCAN single point, 3 runs (16 atoms, spin-polarised, light settings): from 30 s (150 k-points) to 48 s (192 k-points) on 4 vCPUs, summing to 2.1 min.", "r²SCAN single point, 9 runs (spin-polarised): from 10 s (32 atoms, 75 k-points, light settings) to 2.3 min (32 atoms, 600 k-points) on 16 vCPUs, summing to 6.2 min.", "r²SCAN single point with band energies (32 atoms, 600 k-points, bands at 61 k-points, spin-polarised): 97 s on 16 vCPUs (AMD EPYC).", "r²SCAN single point with density of states (32 atoms, 75 k-points, 600-point k-mesh for the density of states, spin-polarised): 33 s on 16 vCPUs (AMD EPYC).", "r²SCAN+SOC single point with density of states (32 atoms, 75 k-points, 600-point k-mesh for the density of states): 5.0 min on 16 vCPUs (Intel Xeon).", "Together these used 4.0 vCPU-hours."]}}